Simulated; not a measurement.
{"formula": "BaAg2Au", "space_group": "R-3m", "property": "optical response and colour of a metal", "method": {"name": "r²SCAN", "program": "dft", "known_error": "In our tests on 21 metals, its reflectance near 633 nm missed the measured one by 4 percentage points in the median, but by 19 to 28 in copper, TiN and AuAl₂, and in an earlier test by 38 in VN."}, "notes": ["The spectrum is that of independent particles, without local fields or spin–orbit coupling. The free electrons' damping isn't calculated, but taken as 0.1 eV. The transitions between bands are smeared by 0.1 eV, and their lifetimes, which would smooth peaks and dips, are left out.", "A reflectance is a flat surface's at normal incidence, and the colour is that of its mirror reflection in daylight. They and ε are means over polarisations. The film is free-standing and has that mean ε, and the sunlight is AM1.5G. The sphere is far smaller than the wavelength, and a value for a range is a mean over photon energy.", "r²SCAN puts the filled d bands of Ag and Au too high, so any transitions from them begin too low, in a true metal by some tenths of an eV.", "The lowest plasmon is taken as the first energy at which ε₁ rises through zero with an ε₂ under 2, or under 5 if that zero is sharp. The strongest peak of energy loss can lie far higher."], "structure": {"cell": {"a": 4.764, "c": 16.418}, "sites": [["Ba", "3a", 0, 0, 0], ["Ag", "6c", 0, 0, 0.1999], ["Au", "3b", 0, 0, 0.5]], "relaxed_in": "r²SCAN", "starting_structure": "a calculated one from the Alexandria database"}, "values": {"unscreened_plasma_energy_of_free_electrons_eV": 4.61, "least_unscreened_plasma_energy_over_polarisations_eV": 3.05, "polarisation_of_plasmon_and_onset": "across c", "lowest_plasmon_eV": 7.04, "interband_onset_eV": null, "reflectance_percent": {"450 nm": 49, "550 nm": 55, "633 nm": 60, "650 nm": 60}, "permittivity_at_633_nm": {"ε1": -6.6, "ε2": 7.5}, "interband_ε2": {"0.5 eV": 51, "0.75 eV": 39, "1 eV": 30, "1.25 eV": 16, "1.5 eV": 10, "2 eV": 6.9, "3 eV": 5.0, "5 eV": 5.7}, "plasmonic_quality_−ε1/ε2_at_633_nm": 0.88, "colour_CIELAB": {"L*": 79, "a*": 1, "b*": 7, "C*": 7}, "sunlight_absorbed_by_an_opaque_piece_percent": 39, "daylight_through_a_10_nm_film_percent": 52, "width_of_hyperbolic_range_eV": 0.0, "absorption_of_a_small_sphere_in_water_um2_per_um3": {"400 to 700 nm": 36, "700 to 1350 nm": 6.5}, "mean_interband_ε2_from_800_to_2500_nm": 28}, "ground_state": {"method": "r²SCAN", "program": "dft", "energy_above_hull_meV_per_atom": 108, "magnetic_order": "none"}, "notes_on_the_results": {"notes": ["The free electrons' plasma energy is 4.61 eV (5.2 across c and 3.0 along c). The plasmon is given for light polarised across c, where the crystal conducts best. That polarisation's ε₁ first rises through zero at 4.07 eV, but with an ε₂ of 3.8 that is too damped to count as a plasmon. With such a loss a zero counts only if its width is under a fifth of its energy, and this one's width is more than that energy. The lowest zero that is sharp, or has little loss, is the plasmon at 7.04 eV. By axis, the lowest plasmons are: 7.04 eV (a zero at 4.07 eV is too damped) across c and none under 8 eV (a zero at 1.37 eV is too damped) along c.", "Up to 8 eV, the mean ε₂ of the transitions between bands has local peaks of 54 at 0.4 eV and 5.9 at 4.9 eV. For light polarised across c, the ε₂ of the transitions between bands is already over 1 at 0.3 eV, the lowest energy that is looked at, so no onset is given. A clear window, in which it stays under 1 just above the plasmon, is looked for only where the plasmon lies under 5 eV.", "At 633 nm, by axis, ε is −11 + 7.5i across c and 2.3 + 7.3i along c. Depending on the polarisation, it reflects 74% across c and 32% along c, a contrast of 42 points.", "Between 0.5 and 5 eV, a small sphere of it in water absorbs with its most prominent peak at 3.25 eV, where its cross-section for each volume is 73 μm² per μm³ and ε is −2.3 + 3.4i for the polarisation that absorbs most. The sphere's plasmon needs ε₁ near −3.5 and a small ε₂.", "From 1.38 eV to 4.07 eV, ε₁ is negative for one polarisation and positive for another, and that is the widest of several such stretches. But to count as hyperbolic it has to be larger in size than ε₂ in both, and no such range is 0.05 eV wide. Within that stretch it comes nearest at 2.84 eV, where ε is −3.5 + 3.8i across c and 3.3 + 6.1i along c."]}, "run_times": {"this_property": ["r²SCAN single point with independent-particle optics (4 atoms, 675 k-points, 70 bands, k·p interpolation between the k-points): 45 s on 4 vCPUs (Intel Xeon)."]}}